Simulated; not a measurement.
{"series": "Splitting the dimer of M(SiMe3)3, in the gas", "what_changes": "the central atom, M", "about": "These values are gathered from the members' own records, and the series may have further members that aren't given here. A pair of members is compared in the methods that have both. The methods disagree on it if two put it in opposite orders, each by more than any stated margin, and it's otherwise too close to tell if one is within that margin. Signs are counted likewise. A percentage is null where the mean size is within the margin. Agreement between methods doesn't show that they're right.", "quantities": [{"quantity": "the reaction's enthalpy at 298 K, in kJ/mol", "methods_and_checks": ["Single points, in Gaussian bases, on PBE0-D3(BJ) structures, with shared vibrational and spin–orbit terms. CCSD(T) is in a triple-zeta basis, with MP2's correction to quadruple zeta. A member may never have been made. The check that follows covers only the members that are marked as within it. On 20 measured enthalpies of splitting dimers (halides of Li, Na, K, Al, Ga, In, Sn and Fe, and Al2Me6), ωB97M-V is off by a mean of 5 kJ/mol (3.1%), and passes the marks that were set beforehand."], "members": [{"member": "Sc(SiMe3)3", "note": "The dimer is bridged by 4 SiMe3.", "ωB97M-V": 347.1, "PBE0-D3(BJ)": 379.7, "r²SCAN-D4": 364.2, "ωB97M(2)": 379.8}, {"member": "Y(SiMe3)3", "note": "The dimer is bridged by 4 SiMe3.", "ωB97M-V": 378.4, "PBE0-D3(BJ)": 380.2, "r²SCAN-D4": 376.6, "ωB97M(2)": 380.7}, {"member": "La(SiMe3)3", "note": "The dimer is bridged by 4 SiMe3.", "ωB97M-V": 338.9, "PBE0-D3(BJ)": 347.8, "r²SCAN-D4": 327.8, "ωB97M(2)": 342.3}, {"member": "B(SiMe3)3", "note": "The lowest dimer found is only partly bridged, by contacts that are longer than usual bonds. By the learned potential, [B(SiMe3)3]2 has a rearranged form, with 2 C–Si bonds broken and 1 Si–Si bond formed, that is about 11 kJ/mol lower. The values are for the intact form.", "ωB97M-V": 51.4, "PBE0-D3(BJ)": 65.1, "r²SCAN-D4": 53.3, "ωB97M(2)": 47.2}, {"member": "Al(SiMe3)3", "note": "The dimer is bridged by 2 SiMe3.", "ωB97M-V": 134.4, "PBE0-D3(BJ)": 150.4, "r²SCAN-D4": 139.9, "ωB97M(2)": 118.6}, {"member": "In(SiMe3)3", "note": "The dimer is bridged by 2 SiMe3.", "ωB97M-V": 101.1, "PBE0-D3(BJ)": 110.5, "r²SCAN-D4": 102.3, "ωB97M(2)": 98.2}], "agreement": {"margin": 4.0, "all methods": {"on_each_member's_sign": {"agree": 6, "disagree": 0}, "on_each_pair's_order": {"agree": 14, "disagree": 0, "too_close_to_tell": 1}}, "PBE0-D3(BJ) against ωB97M-V": {"on_each_member's_sign": {"agree": 6, "disagree": 0}, "on_each_pair's_order": {"agree": 14, "disagree": 0, "too_close_to_tell": 1}, "mean_difference": 13.7, "mean_absolute_difference_as_percent_of_the_mean_size": 6.1, "mean_absolute_difference_in_changes_between_members_as_percent_of_their_mean_size": 7.0}, "r²SCAN-D4 against ωB97M-V": {"on_each_member's_sign": {"agree": 6, "disagree": 0}, "on_each_pair's_order": {"agree": 15, "disagree": 0}, "mean_difference": 2.13, "mean_absolute_difference_as_percent_of_the_mean_size": 2.9, "mean_absolute_difference_in_changes_between_members_as_percent_of_their_mean_size": 6.3}, "ωB97M(2) against ωB97M-V": {"on_each_member's_sign": {"agree": 6, "disagree": 0}, "on_each_pair's_order": {"agree": 14, "disagree": 0, "too_close_to_tell": 1}, "mean_difference": 2.58, "mean_absolute_difference_as_percent_of_the_mean_size": 4.5, "mean_absolute_difference_in_changes_between_members_as_percent_of_their_mean_size": 10.5}}}]}